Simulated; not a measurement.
{"formula": "La4BBrCl4", "space_group": "C2/m", "property": "electric field gradients and quadrupole couplings", "method": {"name": "r²SCAN+rVV10", "program": "dft", "known_error": "In our tests on 74 crystals, 83 quadrupole couplings of various elements lay typically 10% from the measured ones, and within 25% four times in five, though small ones can be far off."}, "notes": ["The gradients are for atoms at rest. Vzz is the tensor's principal value of largest size. A coupling is the size of eQVzz/h, for the isotope's tabulated quadrupole moment Q (Stone, IAEA, INDC(NDS)-0833, 2021). A site's number counts its element's sites in the structure's order."], "caution": "Some of these results are doubtful; see the notes after them.", "structure": {"cell": {"a": 18.158, "b": 4.132, "c": 8.462, "beta": 109.19}, "sites": [["La", "4i", 0.156, 0, 0.1028], ["La", "4i", 0.5037, 0, 0.2204], ["B", "2a", 0, 0, 0], ["Br", "2c", 0, 0, 0.5], ["Cl", "4i", 0.3321, 0, 0.1399], ["Cl", "4i", 0.3251, 0, 0.6478]], "relaxed_in": "r²SCAN+rVV10", "starting_structure": "a calculated one from the Open Quantum Materials Database"}, "values": {"sites": {"La1": {"Vzz_1e21_V_per_m2": -6.89, "asymmetry": 0.31, "isotope": "139La", "quadrupole_coupling_size_MHz": 34.3, "highest_NQR_line_MHz": 7.28}, "La2": {"Vzz_1e21_V_per_m2": 9.39, "asymmetry": 0.27, "isotope": "139La", "quadrupole_coupling_size_MHz": 46.8, "highest_NQR_line_MHz": 9.95}, "B": {"Vzz_1e21_V_per_m2": -0.13, "asymmetry": 0.45, "isotope": "11B", "quadrupole_coupling_size_MHz": 0.128, "highest_NQR_line_MHz": 0.066}, "Br": {"Vzz_1e21_V_per_m2": -7.64, "asymmetry": 0.06, "isotope": "79Br", "quadrupole_coupling_size_MHz": 57.0, "highest_NQR_line_MHz": 28.5}, "Cl1": {"Vzz_1e21_V_per_m2": 1.21, "asymmetry": 0.38, "Vzz_axis": "at 19° to its shortest bond (to La)", "isotope": "35Cl", "quadrupole_coupling_size_MHz": 2.38, "highest_NQR_line_MHz": 1.22}, "Cl2": {"Vzz_1e21_V_per_m2": -1.03, "asymmetry": 0.24, "Vzz_axis": "towards a neighbouring La", "isotope": "35Cl", "quadrupole_coupling_size_MHz": 2.04, "highest_NQR_line_MHz": 1.03}}}, "ground_state": {"method": "r²SCAN+rVV10", "program": "dft", "energy_above_hull_meV_per_atom": 39, "magnetic_order": "none"}, "notes_on_the_results": {"notes": ["By Löwdin's projections, Cl1's p orbital along the axis of Vzz holds 1.78 electrons, and the two across it 1.82 each on average; Cl2's p orbital along the axis of Vzz holds 1.81 electrons, and the two across it 1.80 each on average. These counts move charge from anions to cations, so they compare only between sites with like neighbours, and to about 0.03 electron. In our tests an imbalance of under 0.2 electron followed the gradient poorly.", "At La1, La2, B and Br, a coarser mesh of k-points may change the gradient by up to a quarter, or by 0.04 × 10²¹ V/m² where it is small."]}, "run_times": {"this_property": ["r²SCAN+rVV10 single point with electric field gradients, 2 runs (10 atoms): 34 s (1,440 k-points) and 36 s (648 k-points) on 16 vCPUs (Intel Xeon).", "r²SCAN+rVV10 single point (10 atoms, 405 k-points): 21 s on 16 vCPUs (Intel Xeon).", "Together these used 24 vCPU-minutes."]}}